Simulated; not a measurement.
{"material": "V₂Ga₅ on AlSb(001)", "family": "metallic compounds on III–V and II–VI semiconductors", "design": {"semiconductor": "AlSb", "face": "(001)", "contact": "V2Ga5"}, "name": "V₂Ga₅ on AlSb(001)", "semiconductor": "AlSb", "semiconductor_face": "(001)", "contact": "V2Ga5", "contact_structure": "relaxed from COD 9008112", "contact_space_group": "P4/mbm", "spin": "none, so any magnetic order is left out", "terminating_element": null, "segregated_element": null, "method": "Periodic cells of alternating semiconductor and contact, each with two interfaces and its own orientation of the contact, which takes the strain. The learned potential PET-MAD chose each cell's endings and arrangement. Our DFT code then relaxed all but the semiconductor's middle in r²SCAN (PAW, 480 eV). A barrier joins r²SCAN's Fermi level to the bulk's HSE06 band edges through the electrostatic potential in that middle, with spin–orbit coupling in the valence edge. It and the interface energy are means of the cell's two interfaces. The interface energy is against the bulk semiconductor and the strained contact, whose strain energy is the learned potential's, at the chemical potentials given, which are in the middle of any range that is left free, and against the pure element for any added atoms. That with no reservoir has each cell at the potentials that favour it least, of those that the two crystals allow. A relaxation has settled once its forces are under 0.12 eV/Å and the next step promises under 0.03 eV, or once they are under 0.35 eV/Å and two steps have gained under 0.03 eV.", "check_against_measurements": {"summary": "This method failed its comparison with measurements on such contacts. Against 47 published barriers of cleanly laid contacts on III–V crystals, nearly all pure metals and two on an antimony-covered face, it was 0.30 eV off (root mean square), and 0.19 eV too low on average. The difference between two contacts on one crystal was 0.22 eV off, which is worse than the 0.17 eV of predicting none, though the difference between two semiconductors under one metal did beat that. These compounds, the ordered alloys and interface energies are unchecked. So these values are this method's, and aren't known to be a real contact's.", "properties": {}}, "notes": ["every interface is clean and at 0 K; the search lets the outer 3 to 4 Å of each crystal mix, which for a reactive metal can take up most or all of the contact, as that may be only 11 Å thick", "the search is short and can miss the lowest arrangement, and the barriers have no image lowering or band bending", "the k-mesh is shifted to leave out the zone's centre, so states at a band's very edge aren't sampled; a negative barrier means that the Fermi level lies in the band, and its size is rough", "VASP supplied the band edges' small steps from the k-mesh to the true extrema, and the spin–orbit shift"], "caution": "Some of these results are doubtful; see the notes after them.", "electron_barrier_eV": 1.07, "hole_barrier_eV": 0.5, "hse06_band_gap_eV": 1.57, "interface_energy_J_per_m2": 1.1, "interface_energy_with_no_reservoir_J_per_m2": 1.28, "values_are": "means over the cells", "cells_without_a_result": 0, "barrier_standard_error_eV": 0.1, "barrier_standard_error_is": "from the 0.14 eV by which such a contact's cells usually scatter", "chemical_potentials_against_the_elements_eV": {"Al": -0.27, "Sb": -0.27, "V": -0.47, "Ga": -0.19}, "cells": [{"contact_face": "(100)", "contact_strains_percent": [-1.2, -1.9], "area_angstrom2": 114.6, "formula": "Al48Ga89Sb54V40", "electron_barrier_eV": 1.08, "hole_barrier_eV": 0.49, "interface_energy_J_per_m2": 1.1, "rough_electron_barriers_at_the_semiconductors_upper_and_lower_faces_from_the_field_in_its_middle_eV": [1.21, 0.96], "k_mesh": [4, 2, 1], "largest_force_eV_per_angstrom": 0.045, "relaxation_settled": true, "thickest_mixed_layer_angstrom": 0.2, "contact_atoms": 129, "contact_atoms_over_3.6_angstrom_from_the_semiconductors": 99, "structure_from_the_learned_potential": {"lattice_angstrom": [[8.74, 0.0, 0.0], [0.0, 13.11, 0.0], [1.522, -5.091, 43.302]], "species": ["V", "V", "V", "V", "V", "Ga", "Ga", "Ga", "Ga", "Ga", "Ga", "Ga", "Ga", "Ga", "Ga", "V", "V", "V", "V", "V", "Ga", "Ga", "Ga", "Sb", "Ga", "Sb", "Sb", "Sb", "Sb", "Sb", "Sb", "Al", "Al", "Al", "Al", "Al", "Al", "Sb", "Sb", "Sb", "Sb", "Sb", "Sb", "Al", "Al", "Al", "Al", "Al", "Al", "Sb", "Sb", "Sb", "Sb", "Sb", "Sb", "Al", "Al", "Al", "Al", "Al", "Al", "Sb", "Sb", "Sb", "Sb", "Sb", "Sb", "Al", "Al", "Al", "Al", "Al", "Al", "Sb", "Sb", "Sb", "Sb", "Sb", "Sb", "Al", "Al", "Al", "Al", "Al", "Al", "Sb", "Sb", "Sb", "Sb", "Sb", "Sb", "Al", "Al", "Al", "Al", "Al", "Al", "Sb", "Sb", "Sb", "Sb", "Sb", "Sb", "Al", "Al", "Al", "Al", "Al", "Al", "Sb", "Sb", "Sb", "Sb", "Sb", "Sb", "Al", "Al", "Al", "Al", "Al", "Al", "Sb", "Sb", "Sb", "Sb", "Sb", "V", "V", "V", "Ga", "Ga", "V", "V", "Ga", "Ga", "Ga", "Ga", "Ga", "Ga", "Ga", "Ga", "V", "V", "V", "V", "V", "Ga", "Ga", "Ga", "Ga", "Ga", "Ga", "Ga", "Ga", "Ga", "Ga", "Ga", "Ga", "Ga", "Ga", "Ga", "V", "V", "V", "V", "V", "Ga", "Ga", "Ga", "Ga", "Ga", "Ga", "Ga", "Ga", "Ga", "Ga", "V", "V", "V", "V", "V", "Ga", "Ga", "Ga", "Ga", "Ga", "Ga", "Ga", "Ga", "Ga", "Ga", "Ga", "Ga", "Ga", "Ga", "Ga", "V", "V", "V", "V", "V", "Ga", "Ga", "Ga", "Ga", "Ga", "Ga", "Ga", "Ga", "Ga", "Ga", "V", "V", "V", "V", "V", "Ga", "Ga", "Ga", "Ga", "Ga", "Ga", "Ga", "Ga", "Ga", "Ga", "Ga", "Ga", "Ga", "Ga", "Ga"], "cartesian_positions_angstrom": [[8.665, 9.01, -17.113], [8.663, 6.394, -17.112], [8.682, 11.651, -17.121], [8.678, 1.127, -17.116], [8.659, 3.79, -17.106], [6.435, 12.942, -16.714], [6.496, 7.7, -16.382], [6.526, 2.462, -16.364], [6.533, 10.313, -16.338], [6.482, 5.071, -16.341], [2.037, 5.086, -16.092], [2.014, 2.452, -16.087], [2.032, 10.316, -16.041], [2.055, 7.706, -16.03], [2.086, 12.94, -15.99], [4.308, 6.383, -15.861], [4.308, 1.208, -15.86], [4.328, 11.583, -15.839], [4.287, 3.741, -15.833], [4.317, 9.011, -15.724], [8.634, 8.779, -14.646], [8.624, 4.323, -14.628], [8.439, 13.084, -14.59], [5.681, 13.015, -13.962], [3.307, 5.022, -13.789], [4.585, 7.347, -13.359], [4.316, 2.512, -13.311], [4.339, 10.473, -13.259], [8.686, 6.558, -13.122], [0.021, 10.905, -13.012], [8.731, 2.179, -13.008], [2.263, 6.431, -11.769], [6.478, 2.271, -11.602], [6.513, 10.904, -11.583], [2.223, 2.18, -11.581], [2.227, 10.818, -11.557], [6.553, 6.706, -11.557], [2.226, 8.605, -10.083], [2.246, 13.064, -10.089], [6.506, 0.036, -10.083], [6.484, 4.462, -10.073], [2.183, 4.366, -10.04], [6.588, 8.8, -9.944], [8.738, 13.116, -8.565], [8.704, 4.39, -8.529], [0.07, 8.731, -8.478], [4.379, 13.105, -8.474], [4.364, 8.723, -8.479], [4.344, 4.382, -8.476], [4.37, 2.187, -6.953], [4.369, 6.553, -6.934], [4.366, 10.916, -6.95], [-0.004, 2.185, -6.992], [0.001, 6.547, -6.949], [0.014, 10.946, -6.976], [6.555, 10.925, -5.408], [6.555, 2.185, -5.408], [6.555, 6.555, -5.408], [2.185, 10.925, -5.408], [2.185, 2.185, -5.408], [2.185, 6.555, -5.408], [6.555, 0.0, -3.863], [6.555, 4.37, -3.863], [6.555, 8.74, -3.863], [2.185, 0.0, -3.863], [2.185, 4.37, -3.863], [2.185, 8.74, -3.863], [0.0, 8.74, -2.318], [0.0, 13.11, -2.318], [0.0, 4.37, -2.318], [4.37, 8.74, -2.318], [4.37, 13.11, -2.318], [4.37, 4.37, -2.318], [0.0, 10.925, -0.772], [0.0, 2.185, -0.772], [0.0, 6.555, -0.772], [4.37, 10.925, -0.772], [4.37, 2.185, -0.772], [4.37, 6.555, -0.772], [2.185, 6.555, 0.772], [2.185, 10.925, 0.772], [2.185, 2.185, 0.772], [6.555, 6.555, 0.772], [6.555, 10.925, 0.772], [6.555, 2.185, 0.772], [2.185, 8.74, 2.318], [2.185, 0.0, 2.318], [2.185, 4.37, 2.318], [6.555, 8.74, 2.318], [6.555, 0.0, 2.318], [6.555, 4.37, 2.318], [4.37, 4.37, 3.863], [4.37, 8.74, 3.863], [4.37, 13.11, 3.863], [0.0, 4.37, 3.863], [0.0, 8.74, 3.863], [0.0, 13.11, 3.863], [4.37, 6.555, 5.408], [4.37, 10.925, 5.408], [4.37, 2.185, 5.408], [0.0, 6.555, 5.408], [0.0, 10.925, 5.408], [0.0, 2.185, 5.408], [6.584, 2.224, 6.975], [6.543, 6.554, 6.843], [6.583, 10.881, 6.975], [2.156, 2.194, 7.003], [2.184, 6.555, 6.962], [2.155, 10.915, 7.002], [6.676, 8.61, 8.45], [6.679, 4.495, 8.451], [6.771, 13.108, 8.459], [2.025, 8.702, 8.553], [2.03, 4.407, 8.554], [2.173, 13.11, 8.604], [4.372, 8.714, 9.765], [4.377, 4.385, 9.768], [4.529, 13.106, 9.873], [0.004, 7.97, 10.363], [0.013, 5.144, 10.364], [0.152, 0.002, 10.448], [7.817, 2.515, 10.918], [7.817, 10.594, 10.92], [4.515, 6.548, 11.335], [4.809, 2.281, 11.421], [4.809, 10.821, 11.42], [0.154, 6.556, 12.685], [0.156, 9.119, 12.856], [0.156, 3.987, 12.857], [2.433, 5.235, 12.888], [2.433, 7.873, 12.889], [0.2, 11.897, 12.939], [0.2, 1.212, 12.94], [2.387, 10.482, 12.966], [2.388, 2.624, 12.968], [2.484, 13.107, 13.026], [6.72, 7.87, 13.262], [6.722, 5.238, 13.273], [6.719, -0.002, 13.342], [6.841, 2.611, 13.714], [6.841, 10.494, 13.714], [4.589, 6.558, 14.004], [4.584, 3.905, 14.031], [4.585, 9.198, 14.032], [4.59, 11.81, 14.055], [4.59, 1.298, 14.056], [0.381, 7.835, 15.061], [0.384, 5.268, 15.063], [0.432, 10.462, 15.128], [0.433, 2.641, 15.129], [0.429, -0.003, 15.168], [2.987, 5.242, 15.565], [2.986, 7.867, 15.566], [2.998, 10.492, 15.601], [2.998, 2.618, 15.604], [3.027, -0.0, 15.66], [5.641, 13.105, 16.15], [5.571, 2.619, 16.188], [5.622, 5.24, 16.108], [5.622, 7.86, 16.108], [5.571, 10.48, 16.186], [1.462, 1.311, 17.286], [1.46, 3.939, 17.262], [1.445, 6.552, 17.222], [1.46, 9.167, 17.261], [1.462, 11.795, 17.286], [7.937, -0.003, 17.551], [7.937, 2.622, 17.548], [7.929, 5.24, 17.514], [7.929, 7.863, 17.511], [7.936, 10.482, 17.546], [3.582, -0.003, 18.242], [3.57, 2.624, 18.233], [3.578, 5.246, 18.186], [3.578, 7.858, 18.185], [3.57, 10.479, 18.229], [5.83, 1.312, 18.525], [5.826, 3.936, 18.514], [5.824, 6.553, 18.498], [5.827, 9.171, 18.511], [5.83, 11.795, 18.525], [1.236, 13.105, 19.603], [1.231, 2.622, 19.598], [1.235, 5.242, 19.578], [1.236, 7.855, 19.574], [1.23, 10.477, 19.596], [7.395, -0.005, 20.139], [7.392, 2.621, 20.139], [7.394, 5.24, 20.126], [7.397, 7.857, 20.119], [7.39, 10.48, 20.139], [4.816, -0.005, 20.678], [4.816, 2.621, 20.681], [4.814, 5.239, 20.669], [4.818, 7.857, 20.662], [4.813, 10.48, 20.676], [0.217, 1.308, 21.753], [0.223, 3.929, 21.747], [0.225, 6.549, 21.734], [0.22, 9.169, 21.742], [0.217, 11.795, 21.755], [2.476, -0.005, 22.031], [2.478, 2.617, 22.046], [2.479, 5.236, 22.037], [2.488, 7.857, 22.022], [2.473, 10.481, 22.035], [6.85, -0.005, 22.728], [6.855, 2.618, 22.738], [6.858, 5.241, 22.738], [6.854, 7.858, 22.719], [6.854, 10.479, 22.739], [4.6, 1.306, 23.004], [4.612, 3.928, 23.021], [4.606, 6.546, 23.003], [4.6, 9.168, 22.999], [4.601, 11.794, 23.006], [0.41, 13.104, 24.129], [0.425, 2.608, 24.121], [0.416, 5.231, 24.124], [0.482, 7.854, 24.064], [0.405, 10.48, 24.129], [3.033, -0.004, 24.616], [3.051, 2.615, 24.642], [3.044, 5.239, 24.624], [3.06, 7.859, 24.646], [3.026, 10.482, 24.607], [5.641, 13.1, 25.186], [5.649, 2.611, 25.213], [5.648, 5.203, 25.219], [5.612, 7.845, 25.186], [5.64, 10.49, 25.182]]}, "structure_relaxed_in_r2scan": {"lattice_angstrom": [[8.74, 0.0, 0.0], [0.0, 13.11, 0.0], [1.478, -5.062, 43.337]], "species": ["V", "V", "V", "V", "V", "Ga", "Ga", "Ga", "Ga", "Ga", "Ga", "Ga", "Ga", "Ga", "Ga", "V", "V", "V", "V", "V", "Ga", "Ga", "Ga", "Sb", "Ga", "Sb", "Sb", "Sb", "Sb", "Sb", "Sb", "Al", "Al", "Al", "Al", "Al", "Al", "Sb", "Sb", "Sb", "Sb", "Sb", "Sb", "Al", "Al", "Al", "Al", "Al", "Al", "Sb", "Sb", "Sb", "Sb", "Sb", "Sb", "Al", "Al", "Al", "Al", "Al", "Al", "Sb", "Sb", "Sb", "Sb", "Sb", "Sb", "Al", "Al", "Al", "Al", "Al", "Al", "Sb", "Sb", "Sb", "Sb", "Sb", "Sb", "Al", "Al", "Al", "Al", "Al", "Al", "Sb", "Sb", "Sb", "Sb", "Sb", "Sb", "Al", "Al", "Al", "Al", "Al", "Al", "Sb", "Sb", "Sb", "Sb", "Sb", "Sb", "Al", "Al", "Al", "Al", "Al", "Al", "Sb", "Sb", "Sb", "Sb", "Sb", "Sb", "Al", "Al", "Al", "Al", "Al", "Al", "Sb", "Sb", "Sb", "Sb", "Sb", "V", "V", "V", "Ga", "Ga", "V", "V", "Ga", "Ga", "Ga", "Ga", "Ga", "Ga", "Ga", "Ga", "V", "V", "V", "V", "V", "Ga", "Ga", "Ga", "Ga", "Ga", "Ga", "Ga", "Ga", "Ga", "Ga", "Ga", "Ga", "Ga", "Ga", "Ga", "V", "V", "V", "V", "V", "Ga", "Ga", "Ga", "Ga", "Ga", "Ga", "Ga", "Ga", "Ga", "Ga", "V", "V", "V", "V", "V", "Ga", "Ga", "Ga", "Ga", "Ga", "Ga", "Ga", "Ga", "Ga", "Ga", "Ga", "Ga", "Ga", "Ga", "Ga", "V", "V", "V", "V", "V", "Ga", "Ga", "Ga", "Ga", "Ga", "Ga", "Ga", "Ga", "Ga", "Ga", "V", "V", "V", "V", "V", "Ga", "Ga", "Ga", "Ga", "Ga", "Ga", "Ga", "Ga", "Ga", "Ga", "Ga", "Ga", "Ga", "Ga", "Ga"], "cartesian_positions_angstrom": [[8.664, 8.994, -17.174], [8.672, 6.371, -17.161], [8.678, 11.621, -17.161], [8.665, 1.12, -17.166], [8.661, 3.751, -17.167], [6.453, 12.916, -16.716], [6.503, 7.678, -16.465], [6.521, 2.43, -16.441], [6.533, 10.298, -16.42], [6.485, 5.057, -16.439], [2.046, 5.068, -16.14], [2.003, 2.42, -16.099], [2.039, 10.302, -16.067], [2.066, 7.689, -16.098], [2.061, 12.916, -16.012], [4.313, 6.362, -15.855], [4.295, 1.166, -15.874], [4.323, 11.582, -15.852], [4.285, 3.736, -15.869], [4.323, 8.984, -15.739], [8.628, 8.75, -14.694], [8.581, 4.343, -14.694], [8.404, 13.058, -14.655], [5.688, 13.012, -13.944], [3.43, 5.002, -13.787], [4.485, 7.403, -13.308], [4.289, 2.485, -13.306], [4.45, 10.482, -13.247], [8.712, 6.55, -13.137], [0.063, 10.888, -13.075], [8.699, 2.18, -13.104], [2.28, 6.458, -11.741], [6.467, 2.245, -11.63], [6.593, 10.882, -11.563], [2.175, 2.19, -11.613], [2.277, 10.852, -11.597], [6.538, 6.673, -11.597], [2.211, 8.647, -10.08], [2.238, 13.082, -10.097], [6.522, 0.024, -10.077], [6.485, 4.438, -10.088], [2.162, 4.367, -10.045], [6.598, 8.76, -9.954], [8.747, 13.116, -8.557], [8.696, 4.392, -8.526], [0.066, 8.737, -8.467], [4.378, 13.109, -8.487], [4.364, 8.728, -8.488], [4.338, 4.379, -8.49], [4.37, 2.188, -6.955], [4.368, 6.554, -6.942], [4.366, 10.92, -6.954], [-0.005, 2.187, -6.986], [0.0, 6.549, -6.945], [0.011, 10.95, -6.967], [6.555, 10.925, -5.408], [6.555, 2.185, -5.408], [6.555, 6.555, -5.408], [2.185, 10.925, -5.408], [2.185, 2.185, -5.408], [2.185, 6.555, -5.408], [6.555, 0.0, -3.863], [6.555, 4.37, -3.863], [6.555, 8.74, -3.863], [2.185, 0.0, -3.863], [2.185, 4.37, -3.863], [2.185, 8.74, -3.863], [0.0, 8.74, -2.318], [0.0, 13.11, -2.318], [0.0, 4.37, -2.318], [4.37, 8.74, -2.318], [4.37, 13.11, -2.318], [4.37, 4.37, -2.318], [0.0, 10.925, -0.772], [0.0, 2.185, -0.772], [0.0, 6.555, -0.772], [4.37, 10.925, -0.772], [4.37, 2.185, -0.772], [4.37, 6.555, -0.772], [2.185, 6.555, 0.772], [2.185, 10.925, 0.772], [2.185, 2.185, 0.772], [6.555, 6.555, 0.772], [6.555, 10.925, 0.772], [6.555, 2.185, 0.772], [2.185, 8.74, 2.318], [2.185, 0.0, 2.318], [2.185, 4.37, 2.318], [6.555, 8.74, 2.318], [6.555, 0.0, 2.318], [6.555, 4.37, 2.318], [4.37, 4.37, 3.863], [4.37, 8.74, 3.863], [4.37, 13.11, 3.863], [0.0, 4.37, 3.863], [0.0, 8.74, 3.863], [0.0, 13.11, 3.863], [4.37, 6.555, 5.408], [4.37, 10.925, 5.408], [4.37, 2.185, 5.408], [0.0, 6.555, 5.408], [0.0, 10.925, 5.408], [0.0, 2.185, 5.408], [6.585, 2.224, 6.974], [6.538, 6.554, 6.844], [6.585, 10.885, 6.975], [2.155, 2.184, 6.999], [2.189, 6.555, 6.966], [2.155, 10.924, 6.999], [6.639, 8.61, 8.451], [6.64, 4.498, 8.45], [6.766, 13.11, 8.487], [2.013, 8.715, 8.545], [2.014, 4.394, 8.545], [2.163, 13.109, 8.614], [4.341, 8.716, 9.81], [4.342, 4.393, 9.809], [4.512, 13.11, 9.906], [-0.024, 7.998, 10.35], [-0.022, 5.108, 10.35], [0.116, -0.002, 10.437], [7.903, 2.518, 10.873], [7.903, 10.588, 10.873], [4.556, 6.554, 11.338], [4.913, 2.274, 11.424], [4.912, 10.835, 11.423], [0.239, 6.553, 12.674], [0.234, 9.153, 12.853], [0.235, 3.953, 12.854], [2.504, 5.229, 12.915], [2.504, 7.877, 12.914], [0.279, 11.846, 12.942], [0.279, 1.26, 12.943], [2.486, 10.482, 12.983], [2.486, 2.623, 12.985], [2.552, 13.108, 13.005], [6.8, 7.864, 13.325], [6.8, 5.241, 13.326], [6.814, -0.003, 13.413], [6.905, 2.617, 13.737], [6.905, 10.488, 13.736], [4.673, 6.552, 14.042], [4.661, 3.909, 14.045], [4.66, 9.196, 14.044], [4.667, 11.812, 14.06], [4.667, 1.294, 14.06], [0.414, 7.847, 15.055], [0.416, 5.258, 15.056], [0.477, 10.462, 15.13], [0.477, 2.643, 15.132], [0.446, -0.002, 15.156], [3.03, 5.244, 15.58], [3.029, 7.86, 15.579], [3.041, 10.486, 15.602], [3.043, 2.619, 15.604], [3.056, -0.002, 15.662], [5.666, 13.108, 16.158], [5.609, 2.625, 16.181], [5.648, 5.24, 16.133], [5.648, 7.864, 16.131], [5.608, 10.478, 16.181], [1.475, 1.312, 17.262], [1.47, 3.94, 17.231], [1.439, 6.551, 17.188], [1.467, 9.166, 17.229], [1.475, 11.793, 17.259], [7.987, -0.003, 17.576], [7.985, 2.624, 17.566], [7.974, 5.241, 17.551], [7.972, 7.863, 17.543], [7.983, 10.481, 17.564], [3.588, -0.004, 18.293], [3.585, 2.626, 18.269], [3.584, 5.243, 18.241], [3.583, 7.86, 18.238], [3.584, 10.48, 18.263], [5.876, 1.31, 18.474], [5.87, 3.934, 18.479], [5.862, 6.55, 18.48], [5.866, 9.172, 18.482], [5.878, 11.794, 18.475], [1.293, 13.107, 19.619], [1.291, 2.627, 19.618], [1.301, 5.243, 19.604], [1.302, 7.86, 19.599], [1.288, 10.48, 19.614], [7.403, -0.002, 20.13], [7.399, 2.62, 20.138], [7.408, 5.241, 20.131], [7.416, 7.861, 20.119], [7.4, 10.484, 20.14], [4.778, -0.002, 20.66], [4.774, 2.621, 20.665], [4.774, 5.24, 20.654], [4.779, 7.86, 20.651], [4.777, 10.484, 20.662], [0.198, 1.306, 21.782], [0.202, 3.93, 21.782], [0.204, 6.553, 21.775], [0.204, 9.168, 21.774], [0.196, 11.802, 21.785], [2.501, -0.0, 21.98], [2.498, 2.621, 22.0], [2.497, 5.242, 21.994], [2.499, 7.859, 21.996], [2.492, 10.483, 21.993], [6.831, -0.001, 22.689], [6.839, 2.62, 22.713], [6.841, 5.245, 22.713], [6.834, 7.86, 22.695], [6.841, 10.481, 22.717], [4.634, 1.31, 23.065], [4.638, 3.933, 23.062], [4.625, 6.551, 23.045], [4.626, 9.167, 23.038], [4.63, 11.799, 23.056], [0.415, 13.113, 24.116], [0.424, 2.612, 24.108], [0.411, 5.246, 24.109], [0.467, 7.859, 24.076], [0.399, 10.48, 24.11], [3.009, -0.002, 24.601], [3.027, 2.621, 24.624], [3.029, 5.245, 24.621], [3.044, 7.864, 24.662], [3.012, 10.481, 24.599], [5.606, 13.114, 25.208], [5.63, 2.63, 25.24], [5.641, 5.225, 25.245], [5.597, 7.856, 25.209], [5.637, 10.485, 25.2]]}}, {"contact_face": "(100)", "contact_strains_percent": [3.5, -6.3], "area_angstrom2": 114.6, "formula": "Al48Ga77Sb52V30", "electron_barrier_eV": 1.06, "hole_barrier_eV": 0.51, "interface_energy_J_per_m2": 1.1, "rough_electron_barriers_at_the_semiconductors_upper_and_lower_faces_from_the_field_in_its_middle_eV": [1.0, 1.11], "k_mesh": [4, 2, 1], "largest_force_eV_per_angstrom": 0.059, "relaxation_settled": true, "thickest_mixed_layer_angstrom": 0.0, "contact_atoms": 107, "contact_atoms_over_3.6_angstrom_from_the_semiconductors": 83, "structure_from_the_learned_potential": {"lattice_angstrom": [[4.37, 8.74, 0.0], [-8.74, 8.74, 0.0], [-3.064, 5.41, 40.57]], "species": ["Ga", "Ga", "Ga", "Ga", "Ga", "Ga", "Ga", "Ga", "Ga", "Ga", "V", "V", "V", "V", "V", "Ga", "Ga", "Ga", "Ga", "Ga", "Ga", "Ga", "Ga", "Ga", "Ga", "Ga", "Ga", "Ga", "Sb", "Sb", "Sb", "Al", "Al", "Al", "Al", "Al", "Al", "Sb", "Sb", "Sb", "Sb", "Sb", "Sb", "Al", "Al", "Al", "Al", "Al", "Al", "Sb", "Sb", "Sb", "Sb", "Sb", "Sb", "Al", "Al", "Al", "Al", "Al", "Al", "Sb", "Sb", "Sb", "Sb", "Sb", "Sb", "Al", "Al", "Al", "Al", "Al", "Al", "Sb", "Sb", "Sb", "Sb", "Sb", "Sb", "Al", "Al", "Al", "Al", "Al", "Al", "Sb", "Sb", "Sb", "Sb", "Sb", "Sb", "Al", "Al", "Al", "Al", "Al", "Al", "Sb", "Sb", "Sb", "Sb", "Sb", "Sb", "Al", "Al", "Al", "Al", "Al", "Al", "Sb", "Sb", "Sb", "Sb", "Sb", "Sb", "Al", "Al", "Al", "Al", "Al", "Al", "Sb", "Sb", "Sb", "Sb", "Sb", "Sb", "Sb", "Ga", "Ga", "Ga", "Ga", "V", "V", "V", "V", "V", "Ga", "Ga", "Ga", "Ga", "Ga", "Ga", "Ga", "Ga", "Ga", "Ga", "V", "V", "V", "V", "V", "Ga", "Ga", "Ga", "Ga", "Ga", "Ga", "Ga", "Ga", "Ga", "Ga", "Ga", "Ga", "Ga", "Ga", "Ga", "V", "V", "V", "V", "V", "Ga", "Ga", "Ga", "Ga", "Ga", "Ga", "Ga", "Ga", "Ga", "Ga", "V", "V", "V", "V", "V", "Ga", "Ga", "Ga", "Ga", "Ga", "Ga", "Ga", "Ga", "Ga", "Ga", "Ga", "Ga", "Ga", "Ga", "Ga", "V", "V", "V", "V", "V"], "cartesian_positions_angstrom": [[-6.333, 7.516, -17.3], [-1.124, 7.589, -16.944], [-4.647, 16.367, -16.948], [1.5, 7.61, -16.826], [-3.722, 7.636, -16.798], [-4.247, 11.99, -16.383], [0.971, 12.004, -16.367], [-0.731, 3.258, -16.339], [-1.643, 12.037, -16.251], [-6.86, 11.97, -16.226], [-5.701, 14.242, -16.112], [-3.124, 14.308, -16.122], [0.401, 5.515, -16.092], [-4.845, 5.536, -16.102], [-2.223, 5.486, -16.066], [-6.711, 8.702, -15.084], [-1.437, 9.489, -14.961], [1.193, 9.604, -14.963], [-0.552, 0.888, -14.878], [-4.16, 9.547, -14.865], [-4.474, 15.981, -14.074], [-0.719, 7.211, -14.096], [-4.335, 13.338, -14.075], [-3.762, 7.195, -13.933], [-1.855, 14.85, -13.927], [-3.566, 4.647, -13.95], [1.705, 6.059, -13.932], [-0.882, 4.678, -13.895], [0.087, 11.086, -12.895], [-0.08, 2.439, -12.784], [-4.35, 11.125, -12.755], [-2.164, 6.476, -11.997], [2.884, 6.553, -11.721], [-2.962, 15.269, -11.697], [-6.588, 10.977, -11.357], [-2.138, 10.946, -11.336], [2.182, 10.882, -11.234], [-2.153, 8.575, -10.153], [-6.608, 8.64, -10.11], [-2.221, 13.229, -10.01], [-2.216, 4.517, -10.045], [2.239, 4.5, -10.012], [2.225, 8.572, -10.004], [-4.359, 8.675, -8.597], [-0.005, 4.456, -8.524], [-0.018, 8.682, -8.529], [-4.384, 4.452, -8.487], [-8.717, 8.738, -8.456], [-4.365, 13.09, -8.423], [0.005, 2.23, -6.984], [-0.004, 6.57, -6.917], [-0.001, 10.928, -7.016], [-4.372, 6.589, -6.928], [-4.372, 10.854, -6.982], [-4.362, 15.294, -6.917], [-6.555, 6.555, -5.408], [-6.555, 10.925, -5.408], [2.185, 6.555, -5.408], [-2.185, 2.185, -5.408], [-2.185, 6.555, -5.408], [-2.185, 10.925, -5.408], [-6.555, 8.74, -3.863], [2.185, 4.37, -3.863], [2.185, 8.74, -3.863], [-2.185, 4.37, -3.863], [-2.185, 8.74, -3.863], [-2.185, 13.11, -3.863], [-4.37, 4.37, -2.318], [-4.37, 8.74, -2.318], [-4.37, 13.11, -2.318], [0.0, 0.0, -2.318], [0.0, 4.37, -2.318], [0.0, 8.74, -2.318], [-4.37, 6.555, -0.772], [-4.37, 10.925, -0.772], [-4.37, 15.295, -0.772], [0.0, 2.185, -0.772], [0.0, 6.555, -0.772], [0.0, 10.925, -0.772], [-2.185, 2.185, 0.772], [-2.185, 6.555, 0.772], [-2.185, 10.925, 0.772], [-6.555, 6.555, 0.772], [-6.555, 10.925, 0.772], [2.185, 6.555, 0.772], [-2.185, 4.37, 2.318], [-2.185, 8.74, 2.318], [-2.185, 13.11, 2.318], [-6.555, 8.74, 2.318], [2.185, 4.37, 2.318], [2.185, 8.74, 2.318], [0.0, 0.0, 3.863], [0.0, 4.37, 3.863], [0.0, 8.74, 3.863], [-4.37, 4.37, 3.863], [-4.37, 8.74, 3.863], [-4.37, 13.11, 3.863], [0.0, 2.185, 5.408], [0.0, 6.555, 5.408], [0.0, 10.925, 5.408], [-4.37, 6.555, 5.408], [-4.37, 10.925, 5.408], [-4.37, 15.295, 5.408], [-6.554, 6.584, 6.927], [-6.559, 10.908, 6.979], [2.178, 6.569, 6.941], [-2.189, 2.127, 6.949], [-2.183, 6.552, 6.933], [-2.18, 10.966, 6.962], [-2.126, 8.746, 8.442], [-2.193, 4.341, 8.45], [-6.534, 8.701, 8.529], [2.153, 4.405, 8.509], [2.17, 8.698, 8.55], [-2.173, 13.189, 8.533], [-4.276, 8.681, 10.011], [-4.392, 13.142, 10.022], [-4.371, 17.4, 10.084], [-0.054, 4.377, 10.042], [-4.327, 4.407, 10.051], [-0.021, 8.694, 10.116], [-4.367, 10.925, 11.442], [0.005, 2.164, 11.514], [-0.094, 10.949, 11.54], [-3.741, 6.524, 11.675], [-0.487, 6.489, 11.718], [-4.591, 15.202, 11.81], [-6.334, 7.842, 12.363], [1.805, 7.953, 12.516], [2.129, 10.552, 13.023], [-6.523, 10.634, 13.061], [-2.264, 10.801, 13.087], [-2.238, 6.493, 14.103], [-4.836, 6.519, 14.254], [0.382, 6.506, 14.282], [3.039, 6.48, 14.327], [-3.181, 15.256, 14.334], [1.841, 4.263, 14.436], [-1.651, 13.026, 14.435], [-3.369, 4.228, 14.437], [-0.77, 4.202, 14.443], [-4.265, 12.953, 14.528], [-3.776, 8.744, 14.723], [4.077, 8.714, 14.853], [-1.161, 8.672, 14.81], [1.45, 8.66, 15.069], [-6.406, 8.633, 15.149], [0.816, 2.133, 15.574], [-2.682, 10.856, 15.56], [-0.078, 10.872, 15.561], [-5.343, 10.864, 15.588], [-1.832, 2.132, 15.583], [1.726, 6.292, 16.572], [-4.387, 15.042, 16.588], [-0.905, 6.306, 16.502], [-6.109, 6.273, 16.561], [-3.486, 6.354, 16.494], [-6.739, 12.482, 17.114], [-4.116, 12.446, 17.15], [-0.616, 3.737, 17.113], [-1.494, 12.468, 17.101], [-3.25, 3.754, 17.096], [-6.503, 9.91, 17.714], [-3.884, 9.835, 17.65], [-0.388, 1.117, 17.658], [-1.265, 9.864, 17.65], [1.356, 9.905, 17.692], [-5.547, 14.029, 18.766], [-2.922, 14.029, 18.752], [0.566, 5.296, 18.75], [-4.675, 5.298, 18.736], [-2.056, 5.314, 18.712], [1.673, 7.545, 19.029], [-4.442, 16.287, 19.034], [-0.947, 7.558, 19.016], [-6.192, 7.544, 19.04], [-3.57, 7.553, 19.01], [-6.639, 11.924, 19.754], [-4.005, 11.907, 19.736], [-0.519, 3.17, 19.715], [-1.384, 11.916, 19.724], [-3.134, 3.188, 19.723], [-5.128, 9.66, 20.03], [-2.501, 9.659, 20.021], [-7.753, 9.659, 20.024], [0.11, 9.663, 20.015], [2.734, 9.653, 20.014], [1.839, 5.521, 21.113], [-4.286, 14.239, 21.103], [-0.792, 5.526, 21.051], [-1.665, 14.255, 21.1], [-3.418, 5.52, 21.083], [-6.316, 8.088, 21.632], [-3.694, 8.082, 21.634], [-4.573, 16.819, 21.654], [-1.07, 8.089, 21.657], [1.537, 8.074, 21.625], [-6.552, 10.673, 22.201], [-3.936, 10.676, 22.19], [-0.434, 1.888, 22.159], [-1.321, 10.656, 22.198], [1.298, 10.669, 22.169], [2.966, 6.561, 23.306], [-3.141, 15.263, 23.237], [0.332, 6.52, 23.286], [-4.908, 6.541, 23.284], [-2.279, 6.539, 23.269]]}, "structure_relaxed_in_r2scan": {"lattice_angstrom": [[4.37, 8.74, 0.0], [-8.74, 8.74, 0.0], [-3.047, 5.404, 40.556]], "species": ["Ga", "Ga", "Ga", "Ga", "Ga", "Ga", "Ga", "Ga", "Ga", "Ga", "V", "V", "V", "V", "V", "Ga", "Ga", "Ga", "Ga", "Ga", "Ga", "Ga", "Ga", "Ga", "Ga", "Ga", "Ga", "Ga", "Sb", "Sb", "Sb", "Al", "Al", "Al", "Al", "Al", "Al", "Sb", "Sb", "Sb", "Sb", "Sb", "Sb", "Al", "Al", "Al", "Al", "Al", "Al", "Sb", "Sb", "Sb", "Sb", "Sb", "Sb", "Al", "Al", "Al", "Al", "Al", "Al", "Sb", "Sb", "Sb", "Sb", "Sb", "Sb", "Al", "Al", "Al", "Al", "Al", "Al", "Sb", "Sb", "Sb", "Sb", "Sb", "Sb", "Al", "Al", "Al", "Al", "Al", "Al", "Sb", "Sb", "Sb", "Sb", "Sb", "Sb", "Al", "Al", "Al", "Al", "Al", "Al", "Sb", "Sb", "Sb", "Sb", "Sb", "Sb", "Al", "Al", "Al", "Al", "Al", "Al", "Sb", "Sb", "Sb", "Sb", "Sb", "Sb", "Al", "Al", "Al", "Al", "Al", "Al", "Sb", "Sb", "Sb", "Sb", "Sb", "Sb", "Sb", "Ga", "Ga", "Ga", "Ga", "V", "V", "V", "V", "V", "Ga", "Ga", "Ga", "Ga", "Ga", "Ga", "Ga", "Ga", "Ga", "Ga", "V", "V", "V", "V", "V", "Ga", "Ga", "Ga", "Ga", "Ga", "Ga", "Ga", "Ga", "Ga", "Ga", "Ga", "Ga", "Ga", "Ga", "Ga", "V", "V", "V", "V", "V", "Ga", "Ga", "Ga", "Ga", "Ga", "Ga", "Ga", "Ga", "Ga", "Ga", "V", "V", "V", "V", "V", "Ga", "Ga", "Ga", "Ga", "Ga", "Ga", "Ga", "Ga", "Ga", "Ga", "Ga", "Ga", "Ga", "Ga", "Ga", "V", "V", "V", "V", "V"], "cartesian_positions_angstrom": [[-6.336, 7.498, -17.29], [-1.125, 7.579, -16.9], [-4.644, 16.343, -17.016], [1.492, 7.596, -16.915], [-3.736, 7.613, -16.808], [-4.254, 11.966, -16.321], [0.986, 11.984, -16.338], [-0.716, 3.254, -16.306], [-1.635, 12.02, -16.265], [-6.857, 11.961, -16.215], [-5.708, 14.247, -16.103], [-3.124, 14.283, -16.105], [0.417, 5.521, -16.069], [-4.844, 5.521, -16.07], [-2.228, 5.484, -16.038], [-6.703, 8.762, -15.075], [-1.434, 9.478, -14.962], [1.178, 9.534, -14.961], [-0.569, 0.881, -14.896], [-4.107, 9.521, -14.875], [-4.488, 15.945, -14.244], [-0.682, 7.199, -14.078], [-4.258, 13.366, -14.006], [-3.814, 7.111, -13.978], [-1.896, 14.915, -13.934], [-3.536, 4.602, -13.933], [1.746, 6.21, -13.948], [-0.889, 4.692, -13.881], [0.07, 11.068, -12.893], [-0.101, 2.441, -12.811], [-4.341, 11.107, -12.765], [-2.205, 6.488, -12.006], [2.909, 6.547, -11.703], [-2.957, 15.255, -11.668], [-6.601, 10.969, -11.378], [-2.137, 10.956, -11.312], [2.177, 10.9, -11.23], [-2.161, 8.574, -10.149], [-6.62, 8.642, -10.094], [-2.221, 13.232, -9.971], [-2.219, 4.527, -10.035], [2.226, 4.488, -10.009], [2.226, 8.581, -10.008], [-4.366, 8.685, -8.588], [-0.01, 4.45, -8.514], [-0.016, 8.68, -8.53], [-4.376, 4.445, -8.469], [-8.729, 8.751, -8.45], [-4.38, 13.083, -8.418], [0.002, 2.234, -6.968], [-0.002, 6.569, -6.916], [-0.002, 10.919, -7.004], [-4.373, 6.593, -6.925], [-4.374, 10.855, -6.967], [-4.365, 15.297, -6.92], [-6.555, 6.555, -5.408], [-6.555, 10.925, -5.408], [2.185, 6.555, -5.408], [-2.185, 2.185, -5.408], [-2.185, 6.555, -5.408], [-2.185, 10.925, -5.408], [-6.555, 8.74, -3.863], [2.185, 4.37, -3.863], [2.185, 8.74, -3.863], [-2.185, 4.37, -3.863], [-2.185, 8.74, -3.863], [-2.185, 13.11, -3.863], [-4.37, 4.37, -2.318], [-4.37, 8.74, -2.318], [-4.37, 13.11, -2.318], [0.0, 0.0, -2.318], [0.0, 4.37, -2.318], [0.0, 8.74, -2.318], [-4.37, 6.555, -0.772], [-4.37, 10.925, -0.772], [-4.37, 15.295, -0.772], [0.0, 2.185, -0.772], [0.0, 6.555, -0.772], [0.0, 10.925, -0.772], [-2.185, 2.185, 0.772], [-2.185, 6.555, 0.772], [-2.185, 10.925, 0.772], [-6.555, 6.555, 0.772], [-6.555, 10.925, 0.772], [2.185, 6.555, 0.772], [-2.185, 4.37, 2.318], [-2.185, 8.74, 2.318], [-2.185, 13.11, 2.318], [-6.555, 8.74, 2.318], [2.185, 4.37, 2.318], [2.185, 8.74, 2.318], [0.0, 0.0, 3.863], [0.0, 4.37, 3.863], [0.0, 8.74, 3.863], [-4.37, 4.37, 3.863], [-4.37, 8.74, 3.863], [-4.37, 13.11, 3.863], [0.0, 2.185, 5.408], [0.0, 6.555, 5.408], [0.0, 10.925, 5.408], [-4.37, 6.555, 5.408], [-4.37, 10.925, 5.408], [-4.37, 15.295, 5.408], [-6.556, 6.589, 6.932], [-6.557, 10.928, 6.973], [2.179, 6.583, 6.94], [-2.19, 2.158, 6.95], [-2.185, 6.565, 6.937], [-2.18, 10.994, 6.956], [-2.166, 8.78, 8.425], [-2.181, 4.36, 8.46], [-6.543, 8.725, 8.516], [2.163, 4.422, 8.494], [2.143, 8.729, 8.534], [-2.172, 13.204, 8.54], [-4.3, 8.739, 10.024], [-4.4, 13.191, 10.031], [-4.394, 17.481, 10.057], [-0.024, 4.423, 10.045], [-4.321, 4.46, 10.057], [-0.068, 8.767, 10.085], [-4.42, 10.981, 11.496], [-0.039, 2.224, 11.546], [-0.127, 11.007, 11.544], [-3.658, 6.595, 11.649], [-0.478, 6.56, 11.683], [-4.591, 15.299, 11.774], [-6.306, 7.802, 12.34], [1.84, 7.925, 12.564], [2.079, 10.458, 13.0], [-6.579, 10.552, 13.083], [-2.306, 10.776, 13.099], [-2.213, 6.437, 14.108], [-4.82, 6.458, 14.215], [0.402, 6.437, 14.256], [3.032, 6.409, 14.32], [-3.141, 15.177, 14.311], [1.868, 4.181, 14.459], [-1.603, 12.943, 14.471], [-3.35, 4.153, 14.427], [-0.744, 4.122, 14.428], [-4.237, 12.88, 14.499], [-3.765, 8.69, 14.742], [4.097, 8.65, 14.878], [-1.14, 8.612, 14.87], [1.474, 8.592, 15.113], [-6.394, 8.579, 15.141], [0.83, 2.059, 15.592], [-2.661, 10.774, 15.59], [-0.033, 10.795, 15.588], [-5.298, 10.793, 15.601], [-1.783, 2.047, 15.606], [1.752, 6.264, 16.563], [-4.348, 15.037, 16.574], [-0.879, 6.291, 16.492], [-6.081, 6.256, 16.54], [-3.464, 6.305, 16.466], [-6.713, 12.458, 17.093], [-4.093, 12.44, 17.132], [-0.596, 3.712, 17.117], [-1.472, 12.446, 17.097], [-3.222, 3.731, 17.074], [-6.505, 9.881, 17.699], [-3.887, 9.831, 17.674], [-0.382, 1.096, 17.681], [-1.264, 9.842, 17.664], [1.353, 9.885, 17.698], [-5.548, 14.036, 18.751], [-2.92, 14.031, 18.755], [0.574, 5.308, 18.73], [-4.671, 5.314, 18.712], [-2.063, 5.328, 18.694], [1.676, 7.531, 19.057], [-4.44, 16.273, 19.051], [-0.946, 7.546, 19.029], [-6.188, 7.534, 19.046], [-3.571, 7.543, 19.05], [-6.642, 11.912, 19.723], [-4.011, 11.91, 19.741], [-0.524, 3.182, 19.764], [-1.382, 11.913, 19.716], [-3.138, 3.183, 19.702], [-5.123, 9.661, 20.03], [-2.496, 9.656, 20.027], [-7.734, 9.646, 20.023], [0.118, 9.653, 20.018], [2.731, 9.641, 20.009], [1.811, 5.508, 21.109], [-4.315, 14.226, 21.105], [-0.809, 5.485, 21.06], [-1.682, 14.23, 21.097], [-3.435, 5.522, 21.075], [-6.303, 8.072, 21.636], [-3.678, 8.086, 21.656], [-4.567, 16.812, 21.65], [-1.052, 8.066, 21.657], [1.552, 8.07, 21.653], [-6.53, 10.653, 22.21], [-3.916, 10.672, 22.203], [-0.41, 1.903, 22.139], [-1.3, 10.661, 22.182], [1.324, 10.658, 22.164], [3.006, 6.522, 23.302], [-3.126, 15.24, 23.248], [0.354, 6.499, 23.307], [-4.888, 6.518, 23.284], [-2.255, 6.513, 23.276]]}}], "notes_on_the_results": {"notes": ["in cell 1 the two interfaces together are rich in the semiconductor's anions, as the search could choose among a face's endings and add atoms; a real contact with fewer to draw on could have another barrier", "the search could add or remove atoms at the chemical potentials given, as if from a reservoir, and the interface energy includes what that gained; had the two crystals been their only source, with pure elements left over, the same cells would give 1.28 J/m², or less if those elements reacted in turn"]}, "run_times": ["structure search with the learned potential PET-MAD, 3 runs (207 to 255 atoms): 1,498 to 1,861 s each on 16 vCPUs (AMD EPYC).", "r²SCAN relaxation in our DFT code, 2 runs (207 to 231 atoms): 244 to 871 s each on 60 vCPUs (AMD EPYC).", "r²SCAN single point in our DFT code (231 atoms): 490 s on 60 vCPUs (AMD EPYC).", "r²SCAN single point in our DFT code (207 atoms): 122 s on 60 vCPUs (AMD EPYC)."]}